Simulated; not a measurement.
{"formula": "CsPbI3", "space_group": "Pnma", "property": "relaxed structure and ground state", "method": {"name": "RPBE", "program": "dft", "in_general": "The crystal is relaxed with density functional theory in a plane-wave PAW code, using RPBE, a GGA functional, with spin. DFT starts from a learned potential's guess (PET-MAD or PET-OMat) where that lies near the starting structure, and from the starting structure too where the guess goes far. A few collinear magnetic orders are tried wherever a moment survives, and the relaxation keeps the starting symmetry unless such an order lowers it. All this is at 0 K, for perfectly ordered crystals, without zero-point energy, spin–orbit coupling, a Hubbard U or long-range dispersion forces.", "caveats": ["Spin–orbit coupling, which is left out, may narrow this gap. In our tests on 186 insulators with lead, pooled over methods from PBE and r²SCAN to hybrids and G₀W₀, it took 0.3 eV off the gap in the median, and up to 1.4.", "Two forms have this group. This is the yellow one, and the black perovskite is calculated apart."]}, "structure": {"cell": {"a": 11.64, "b": 5.021, "c": 18.736}, "sites": [["Cs", "4c", 0.0589, 0.25, 0.1756], ["Pb", "4c", 0.3354, 0.25, 0.943], ["I", "4c", 0.2193, 0.25, 0.7907], ["I", "4c", 0.3278, 0.25, 0.5054], ["I", "4c", 0.4885, 0.25, 0.1038]], "relaxed_in": "RPBE", "starting_structure": "a measured one from the Crystallography Open Database", "before_relaxation": {"space_group": "Pnma", "cell": {"a": 10.45, "b": 4.796, "c": 17.76}, "sites": [["Cs", "4c", 0.0843, 0.25, 0.1709], ["Pb", "4c", 0.3397, 0.25, 0.938], ["I", "4c", 0.2009, 0.25, 0.7872], ["I", "4c", 0.3367, 0.25, 0.5016], ["I", "4c", 0.4681, 0.25, 0.1145]]}}, "values": {"volume_Å3_per_atom": 54.75, "density_g_per_cm3": 4.37, "formation_energy_eV_per_atom": -1.06, "band_gap_eV": 2.69, "least_direct_gap_eV": 2.72, "magnetic_order": "none"}, "measured": ["Measured at 295 K: a = 10.450 Å, b = 4.796 Å and c = 17.760 Å (Straus et al., Journal of the American Chemical Society, 2019; COD 4127358). The relaxed volume is 23.0% larger. In the measured cell, the relaxed fractional coordinates put every atom within 0.29 Å of its measured place. One Pb atom's 6 nearest I in the measured crystal lie at a mean of 3.24 Å, and in the relaxed one the same atoms lie at a mean of 3.35 Å. Either the calculation or the measurement may be at fault, since published coordinates are often much less sure than the cell."], "notes_on_the_results": {"notes": ["Relaxed CsPbI₃: space group Pnma, 20 atoms in the primitive cell, 54.75 Å³ per atom, 4.37 g/cm³", "Neighbours: Cs has 8 I at 4.15 to 4.33 Å [1 more I at 5.18 Å]. Pb has 6 I (1 at 3.16, 4 at 3.36 and 1 at 3.50 Å) [PbI₆ octahedron, uneven bonds, angles 83 to 97°]. I1 has 1 Pb at 3.16 Å and 4 Cs (2 at 4.15 and 2 at 4.20 Å). I2 has 2 Pb at 3.36 Å (97° apart) and 3 Cs (2 at 4.27 and 1 at 4.33 Å). I3 has 3 Pb (2 at 3.36 and 1 at 3.50 Å) and 1 Cs at 4.21 Å.", "Formation energy: −1.060 eV per atom, from bcc Cs (space group Im-3m), fcc Pb (space group Fm-3m) and solid I₂ (space group Cmce).", "Magnetism: no moments survive from a start with parallel spins.", "Band gap (RPBE): 2.69 eV, indirect, from a point near k = (0, 0.32, 0) to the zone-boundary point k = (0.5, 0, 0.5). The least direct gap is 2.72 eV, at a point near k = (0.44, 0, 0). Spin–orbit coupling, which is left out, may narrow this gap. In our tests on 186 insulators with lead, pooled over methods from PBE and r²SCAN to hybrids and G₀W₀, it took 0.3 eV off the gap in the median, and up to 1.4. Here k is in the reciprocal axes of the conventional cell."]}, "run_times": {"this_calculation": ["RPBE single point (20 atoms, 12 k-points, spin-polarised): 44 s on 4 vCPUs (AMD EPYC).", "RPBE relaxation, 2 runs (20 atoms): 19 s (8 k-points, 2 steps) and 67 s (12 k-points, 9 steps) on 4 vCPUs (AMD EPYC).", "RPBE relaxation (20 atoms, 32 k-points, 2 steps): 18 s on 16 vCPUs (AMD EPYC).", "RPBE single point with band energies, 2 runs (20 atoms, 8 k-points, bands at 26 k-points): 15 to 16 s each on 16 vCPUs (Intel Xeon).", "RPBE single point with band energies (20 atoms, 8 k-points, bands at 14 k-points): 35 s on 4 vCPUs (AMD EPYC).", "Together these used 24 vCPU-minutes."]}}